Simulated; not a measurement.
{"formula": "LaTaON2", "space_group": "Fmmm", "property": "shifts of the vibrations at Γ with pressure", "method": {"name": "harmonic modes at Γ, from force constants by perturbation theory in r²SCAN, in cells with 2% less and more volume, with the shape and atoms relaxed", "program": "The DFT code, with our own scripts for the modes and their slopes", "known_error": "In our tests on 14 insulators without moments, half of 62 measured slopes, all under 10 cm⁻¹ per GPa, were met within 0.4, and nine in ten within 1.1."}, "notes": ["A Grüneisen parameter is −d ln ν/d ln V, and a slope is that times the frequency over the bulk modulus, both at zero pressure and 0 K.", "A line whose frequency is imaginary or zero is given no shift.", "In our tests, two codes' Grüneisen parameters differed by up to 0.15 for lines above 170 cm⁻¹, and mostly by up to 0.4 for those from 90 to 150, and none under 90 was compared. For a line near 90 cm⁻¹ that pressure softens fast, they were −5.9 and −4.4.", "Polar modes are taken at their transverse frequencies.", "A negative frequency is an imaginary one.", "The values leave out spin–orbit coupling."], "caution": "Some of these results are doubtful; see the notes after them.", "values": {"highest_mode_slope_cm-1_per_GPa": null, "highest_mode_gruneisen_parameter": null, "least_gruneisen_parameter_of_modes_from_50_cm-1": null, "modes": [{"frequency_cm-1": -205, "symmetry": "B2u", "allowed_in": "infrared", "gruneisen_parameter": null, "slope_cm-1_per_GPa": null, "kinetic_energy_and_motion": "N 66%, Ta 23%; stretches Ta–N"}, {"frequency_cm-1": -128, "symmetry": "B1u", "allowed_in": "infrared", "gruneisen_parameter": null, "slope_cm-1_per_GPa": null, "kinetic_energy_and_motion": "N 43%, Ta 34%, O 18%; stretches Ta–N"}, {"frequency_cm-1": -60, "symmetry": "B3u", "allowed_in": "infrared", "gruneisen_parameter": null, "slope_cm-1_per_GPa": null, "kinetic_energy_and_motion": "N 60%, La 25%"}, {"frequency_cm-1": -51, "symmetry": "B3g", "allowed_in": "Raman", "gruneisen_parameter": null, "slope_cm-1_per_GPa": null, "kinetic_energy_and_motion": "N 46%, O 36%, La 18%"}, {"frequency_cm-1": 86, "symmetry": "B2g", "allowed_in": "Raman", "gruneisen_parameter": null, "slope_cm-1_per_GPa": null, "kinetic_energy_and_motion": "N 54%, La 46%"}, {"frequency_cm-1": 132, "symmetry": "B2u", "allowed_in": "infrared", "gruneisen_parameter": null, "slope_cm-1_per_GPa": null, "kinetic_energy_and_motion": "La 61%, Ta 30%"}, {"frequency_cm-1": 139, "symmetry": "B3u", "allowed_in": "infrared", "gruneisen_parameter": null, "slope_cm-1_per_GPa": null, "kinetic_energy_and_motion": "Ta 60%, La 32%"}, {"frequency_cm-1": 141, "symmetry": "Ag", "allowed_in": "Raman", "gruneisen_parameter": null, "slope_cm-1_per_GPa": null, "kinetic_energy_and_motion": "La 100%"}, {"frequency_cm-1": 146, "symmetry": "B3g", "allowed_in": "Raman", "gruneisen_parameter": null, "slope_cm-1_per_GPa": null, "kinetic_energy_and_motion": "La 81%"}, {"frequency_cm-1": 147, "symmetry": "B2g", "allowed_in": "Raman", "gruneisen_parameter": null, "slope_cm-1_per_GPa": null, "kinetic_energy_and_motion": "La 53%, N 47%"}, {"frequency_cm-1": 168, "symmetry": "B1u", "allowed_in": "infrared", "gruneisen_parameter": null, "slope_cm-1_per_GPa": null, "kinetic_energy_and_motion": "La 56%, Ta 16%"}, {"frequency_cm-1": 229, "symmetry": "Au", "allowed_in": "neither Raman nor infrared", "gruneisen_parameter": null, "slope_cm-1_per_GPa": null, "kinetic_energy_and_motion": "Ta 100%"}, {"frequency_cm-1": 231, "symmetry": "B2u", "allowed_in": "infrared", "gruneisen_parameter": null, "slope_cm-1_per_GPa": null, "kinetic_energy_and_motion": "Ta 92%"}, {"frequency_cm-1": 231, "symmetry": "B3u", "allowed_in": "infrared", "gruneisen_parameter": null, "slope_cm-1_per_GPa": null, "kinetic_energy_and_motion": "Ta 68%, N 27%"}, {"frequency_cm-1": 256, "symmetry": "B3u", "allowed_in": "infrared", "gruneisen_parameter": null, "slope_cm-1_per_GPa": null, "kinetic_energy_and_motion": "N 75%, Ta 20%"}, {"frequency_cm-1": 280, "symmetry": "B2u", "allowed_in": "infrared", "gruneisen_parameter": null, "slope_cm-1_per_GPa": null, "kinetic_energy_and_motion": "O 68%, N 26%"}, {"frequency_cm-1": 312, "symmetry": "Ag", "allowed_in": "Raman", "gruneisen_parameter": null, "slope_cm-1_per_GPa": null, "kinetic_energy_and_motion": "O 74%, N 26%"}, {"frequency_cm-1": 340, "symmetry": "B1u", "allowed_in": "infrared", "gruneisen_parameter": null, "slope_cm-1_per_GPa": null, "kinetic_energy_and_motion": "O 53%, N 46%"}, {"frequency_cm-1": 446, "symmetry": "B3g", "allowed_in": "Raman", "gruneisen_parameter": null, "slope_cm-1_per_GPa": null, "kinetic_energy_and_motion": "O 52%, N 48%"}, {"frequency_cm-1": 478, "symmetry": "Ag", "allowed_in": "Raman", "gruneisen_parameter": null, "slope_cm-1_per_GPa": null, "kinetic_energy_and_motion": "N 74%, O 26%"}, {"frequency_cm-1": 507, "symmetry": "B2g", "allowed_in": "Raman", "gruneisen_parameter": null, "slope_cm-1_per_GPa": null, "kinetic_energy_and_motion": "N 100%"}, {"frequency_cm-1": 558, "symmetry": "B2u", "allowed_in": "infrared", "gruneisen_parameter": null, "slope_cm-1_per_GPa": null, "kinetic_energy_and_motion": "N 87%; stretches Ta–N"}, {"frequency_cm-1": 574, "symmetry": "B3u", "allowed_in": "infrared", "gruneisen_parameter": null, "slope_cm-1_per_GPa": null, "kinetic_energy_and_motion": "O 77%, N 22%; stretches Ta–O"}, {"frequency_cm-1": 588, "symmetry": "B1g", "allowed_in": "Raman", "gruneisen_parameter": null, "slope_cm-1_per_GPa": null, "kinetic_energy_and_motion": "N 92%; stretches Ta–N"}, {"frequency_cm-1": 595, "symmetry": "B1u", "allowed_in": "infrared", "gruneisen_parameter": null, "slope_cm-1_per_GPa": null, "kinetic_energy_and_motion": "N 90%; stretches Ta–N"}, {"frequency_cm-1": 612, "symmetry": "B1g", "allowed_in": "Raman", "gruneisen_parameter": null, "slope_cm-1_per_GPa": null, "kinetic_energy_and_motion": "O 74%, N 26%; stretches Ta–O"}, {"frequency_cm-1": 910, "symmetry": "B1g", "allowed_in": "Raman", "gruneisen_parameter": null, "slope_cm-1_per_GPa": null, "kinetic_energy_and_motion": "N 83%, O 17%; stretches Ta–N"}], "bulk_modulus_GPa": 226, "percent_change_of_axes_for_1_percent_of_volume": {"a": 0.38, "b": 0.38, "c": 0.24}}, "structure": {"cell": {"a": 7.911, "b": 8.031, "c": 8.268}, "sites": [["La", "8i", 0, 0, 0.2459], ["Ta", "8e", 0.25, 0.25, 0], ["O", "8h", 0, 0.3103, 0], ["N", "8f", 0.25, 0.25, 0.25], ["N", "8g", 0.1901, 0, 0]], "relaxed_in": "r²SCAN", "starting_structure": "a calculated one from the Materials Project"}, "ground_state": {"method": "r²SCAN", "program": "dft", "energy_above_hull_meV_per_atom": 50, "magnetic_order": "none"}, "notes_on_the_results": {"notes": ["An imaginary frequency means that in r²SCAN the crystal would distort along that vibration. Moving the atoms along the vibration at 205i cm⁻¹ would lower the space group to Fmm2.", "No shift counts as a value, since the structure is unstable as calculated.", "Its harmonic spectrum, by frozen waves, has a mode of 206i cm⁻¹ at Γ, so the crystal may distort at 0 K, and all of this is for the undistorted structure.", "The remaining notes are on the crystal's structure and ground state.", "The crystal's relaxation began in space group C2/m with 10 atoms in the primitive cell, and ended within 0.03 Å of the higher symmetry of space group Fmmm.", "The crystal lies 50 meV per atom above another structure of this formula, one from OQMD in space group P1.", "At its size, the gap in r²SCAN is typically 20 to 40% too narrow, by our tests, and can be under half the real one."]}, "run_times": {"this_property": ["r²SCAN relaxation in a fixed cell, 7 runs (10 atoms, 300 k-points): from 7 s (1 step) to 17 s (5 steps) on 16 vCPUs (AMD EPYC), summing to 92 s.", "r²SCAN DFPT Γ-point phonons with their ground state, 3 runs (10 atoms, 192 k-points): 26 to 50 s each on 16 vCPUs (AMD EPYC), summing to 1.8 min.", "Together these used 53 vCPU-minutes."]}}